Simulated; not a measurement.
{"formula": "CaV2O6", "space_group": "C2/c", "property": "lattice thermal conductivity", "of": {"temperature_K": 300}, "method": {"name": "the phonons' Boltzmann equation with three-phonon, four-phonon and isotope scattering, and wave-like tunnelling between branches, on forces from r²SCAN", "program": "The DFT code, and phono3py 4.13, with our own scripts for the force constants, the four-phonon rates and the isotopes' scattering", "known_error": "In our test of r²SCAN near 300 K on 44 crystals that are bonded in three dimensions, it lay typically 13% above single crystals' measured values and 50% above polycrystals', and one in ten was off by a factor of 2. Our first tests had four-phonon rates from the quartic constants alone. With this record's method, on r²SCAN's or r²SCAN+rVV10's forces from the DFT code, 68 crystals' conductivities near 300 K lay a median of 12% above their measured values, and missed them by a factor of 1.3 on average. Most of those have no molecular ion."}, "notes": ["The crystal is taken as perfectly ordered, and any mixing of its elements on one kind of site, as in a solid solution, would usually lower the conductivity, and greatly if their masses differ widely.", "The conductivity is a mean over directions, for the perfect lattice as it is at 0 K, whether or not that survives to this temperature.", "The force constants were fitted to the forces in 78 randomly displaced supercells, with Born charges found by perturbation theory with r²SCAN.", "The strongest bonds set the cubic forces' share, which says little of a loosely held atom.", "The carriers' medians are weighted by the heat that each mode carries, and that of the free path needn't be the product of the other two. These medians follow whichever modes still carry the heat, so more scattering can raise them.", "The carriers' speed along a direction is only its part that way, and the figures that name no direction are of the mean.", "Branches are counted from the lowest at each wavevector.", "The phonons' mesh has 350 wavevectors, and a listed mode's share of the heat is that of all its equivalent wavevectors together. The modes nearest Γ also stand for the longer waves that the mesh misses, so their shares, and those of the lowest frequencies, depend on the mesh.", "Tunnelling between branches is in the conductivity, and is left out of the shares of the heat and of the medians.", "An element's sites are numbered in the order in which the structure lists them.", "Wavevectors q are in the reciprocal axes of the conventional cell.", "The remaining notes are on the crystal's structure and ground state.", "In our tests on thirteen oxides of pentavalent V, the gap in r²SCAN was from 13% narrower than the measured one to 30% wider, and more often wider."], "values": {"conductivity_W_per_m_K": 2.8, "conductivity_by_axis_W_per_m_K": {"a": 2.4, "b": 1.8, "c": 4.6}, "principal_conductivities_W_per_m_K": [1.8, 1.9, 4.6], "isotopically_pure_conductivity_W_per_m_K": 2.8, "conductivity_in_100_nm_grains_W_per_m_K": 2.5, "conductivity_by_axis_within_one_100_nm_grain_W_per_m_K": {"a": 2.1, "b": 1.6, "c": 4.1}, "frequency_below_which_heat_is_carried_in_100_nm_grains_cm-1": {"50%": 111, "90%": 738}, "percent_of_heat_by_the_lowest_three_branches_in_100_nm_grains": 33, "lattice_thermal_diffusivity_mm2_per_s": 1.5, "isochoric_heat_capacity_MJ_per_m3_K": 1.89, "heat_carriers": {"median_free_path_nm": 5.1, "median_speed_km_per_s": 2.6, "median_lifetime_ps": 2.0, "percent_of_heat_capacity_that_carries_half_the_heat": 5.1}, "heat_carriers_along_the_best_direction": {"median_speed_km_per_s": 2.4, "median_lifetime_ps": 1.6, "percent_of_heat_capacity_that_carries_half_the_heat": 3.2}, "heat_carriers_along_the_worst_direction": {"median_speed_km_per_s": 1.6, "median_lifetime_ps": 3.4, "percent_of_heat_capacity_that_carries_half_the_heat": 1.2}, "frequency_below_which_heat_is_carried_cm-1": {"50%": 93, "90%": 733}, "percent_of_heat_by_frequency_cm-1": {"0 to 100": 52, "100 to 200": 25, "200 to 300": 5, "300 to 400": 1, "400 to 500": 0, "500 to 600": 2, "600 to 700": 3, "700 to 800": 8, "over 800": 4}, "percent_of_heat_by_branch": {"1": 14, "2": 17, "3": 8, "4": 5, "5": 4, "6": 4, "7 to 54": 48}, "modes_that_carry_the_most_heat": [{"branch": 2, "at": "q = (1/5, 1/5, −1/7)", "equivalent_wavevectors": 4, "frequency_cm-1": 34, "speed_km_per_s": 3.3, "lifetime_ps": 16, "percent_of_heat": 1.8}, {"branch": 1, "at": "q = (1/5, 0, 0)", "equivalent_wavevectors": 2, "frequency_cm-1": 19, "speed_km_per_s": 3.1, "lifetime_ps": 30, "percent_of_heat": 1.7}, {"branch": 2, "at": "q = (1/5, 0, −1/7)", "equivalent_wavevectors": 2, "frequency_cm-1": 30, "speed_km_per_s": 3.5, "lifetime_ps": 19, "percent_of_heat": 1.6}, {"branch": 2, "at": "q = (1/5, 1/5, 0)", "equivalent_wavevectors": 4, "frequency_cm-1": 22, "speed_km_per_s": 3.0, "lifetime_ps": 17, "percent_of_heat": 1.5}, {"branch": 2, "at": "q = (0, 0, 1/7)", "equivalent_wavevectors": 2, "frequency_cm-1": 22, "speed_km_per_s": 2.8, "lifetime_ps": 28, "percent_of_heat": 1.5}, {"branch": 2, "at": "q = (0, 1/5, 1/7)", "equivalent_wavevectors": 4, "frequency_cm-1": 34, "speed_km_per_s": 3.3, "lifetime_ps": 11, "percent_of_heat": 1.4}, {"branch": 3, "at": "q = (0, 1/5, 0)", "equivalent_wavevectors": 2, "frequency_cm-1": 27, "speed_km_per_s": 3.5, "lifetime_ps": 16, "percent_of_heat": 1.2}, {"branch": 3, "at": "q = (1/5, 0, 0)", "equivalent_wavevectors": 2, "frequency_cm-1": 30, "speed_km_per_s": 4.3, "lifetime_ps": 11, "percent_of_heat": 1.1}], "heat_capacity_weighted_anharmonic_linewidth_percent_of_frequency": 2.7, "cubic_forces_at_classical_thermal_displacements_percent_of_harmonic": 16, "four_phonon_percent_of_heat_carrying_phonons_scattering": 11, "tunnelling_percent_of_conductivity": 13}, "structure": {"cell": {"a": 10.572, "b": 9.799, "c": 5.902, "beta": 109.81}, "sites": [["Ca", "4e", 0, 0.1074, 0.25], ["V", "8f", 0.2011, 0.4204, 0.2384], ["O", "8f", 0.1311, 0.0672, 0.6533], ["O", "8f", 0.1397, 0.4968, 0.4537], ["O", "8f", 0.1551, 0.2601, 0.2099]], "relaxed_in": "r²SCAN", "starting_structure": "a calculated one from the Alexandria database"}, "ground_state": {"method": "r²SCAN", "program": "dft", "energy_above_hull_meV_per_atom": 7, "magnetic_order": "none"}, "notes_on_the_results": {"notes": ["The isotopes' scattering is by Tamura's formula, with each atom's density of modes from our own sum over 18,518 wavevectors, in place of phono3py's widths.", "The four-phonon rates are our own sum of the golden rule. Beside the quartic constants, their amplitude has the cubic ones in second order, which cancel much of the quartic term where stiff bonds swing.", "Resonances, which the three-phonon rates already count, are subtracted from the four-phonon ones, and a rate that then falls below zero is set to zero.", "The direction of the lowest principal value lies along b.", "The conductivity would be 12% higher without four-phonon scattering, and 2% lower in the relaxation-time approximation.", "Our own correction for the longest sound waves, which phono3py's mesh samples poorly, gives 7% of the conductivity.", "The grains' walls are taken to scatter every phonon. The conductivity in grains includes 0.35 W/(m K) of tunnelling, which was calculated again with the walls' scattering added to the modes' widths. The values by axis within one grain include tunnelling.", "Tunnelling isn't calculated again for the mean values without four-phonon scattering and with one isotope of each element, but is held at 0.35 W/(m K).", "By the fitted force constants, the lowest optical mode at Γ is 42 cm⁻¹, moving the atoms mostly along b, with 51% of its kinetic energy on O (30% on O3 and 19% on O2) and 48% on V; and the lowest mode of the waves that double the cell, at q = (1/2, 1/2, 1/2), is 29 cm⁻¹, with 47% of its kinetic energy on O (25% on O3 and 12% on O2), 28% on V and 25% on Ca. Under 40 cm⁻¹ the fit can be off by tens of cm⁻¹, and can hide a weak instability. A mode can be low because its atoms are heavy, so these shares needn't show which atom is held most loosely.", "A separate calculation of its harmonic spectrum, by frozen waves, found no imaginary mode at its own wavevectors.", "The remaining notes are on the crystal's structure and ground state.", "The crystal lies 7 meV per atom above another structure of this formula, one from the Materials Project in space group C2/m."]}, "run_times": {"this_property": ["Drawing of randomly displaced supercells: 2 s on 4 vCPUs (Intel Xeon).", "r²SCAN single point, 72 runs: from 8 s (54 atoms, 6 k-points) to 51 s (90 atoms, 6 k-points) on 16 vCPUs, summing to 18 min.", "r²SCAN single point, 10 runs: from 18 s (54 atoms, 4 k-points) to 24 s (72 atoms, 3 k-points) on 4 vCPUs (AMD EPYC), summing to 3.4 min.", "r²SCAN DFPT permittivity and Born charges with their ground state (18 atoms, 36 k-points, further k-points of its own for the field's response): 13 s on 16 vCPUs (AMD EPYC).", "phono3py and our own script, phonon Boltzmann transport with three-phonon scattering and randomly sampled four-phonon processes, after a fit of force constants to given forces (18 atoms, 350 three-phonon q-points): 20 min on 16 vCPUs (AMD EPYC).", "Together these used 11 vCPU-hours."]}}